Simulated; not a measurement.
{"material": "amorphous Si₀.₈Sc₀.₂O₁.₆₃N₀.₁₈ on monolayer WSe₂", "family": "amorphous insulators on monolayer channels", "design": {"channel": "WSe2", "host": "Si", "guest": "Sc", "share": 0.2, "nitrogen": 0.1}, "what": "one cell of amorphous Si₀.₈Sc₀.₂O₁.₆₃N₀.₁₈", "formula": "Sc8N8O66Si33", "method": "Quenched from the melt with the learned potential PET-MAD, which also gave the vibrations, and relaxed with its cell in r²SCAN (our DFT code). The gap with vibrations is from one snapshot, so its difference from the gap at rest is noisy. A gap is at Γ. It passes over one filled level for every 20 anions, and up to as many empty ones that are spread over fewer than ten atoms. The optical permittivity is from r²SCAN in VASP.", "check_against_measurements": {"summary": "This method failed its check, against 20 barriers for holes by photoemission on MoS₂ and WS₂ of one or more layers. A change of insulator was 1.31 eV off (root mean square), where 0.5 was allowed and predicting no change gives 1.28. The values were 1.0 eV off, and the worst, one each of TiO₂ and ZnO, 2.5 eV. Three changes of channel on silica were 0.95 eV off, against 0.57. Six conduction edges by internal photoemission were from 0.4 eV too low to 1.4 eV too high. These figures are from before hydrogen was tethered to the anions in the melt. The channel's gap, which the barrier for electrons subtracts, is unchecked, as are the density, the permittivity and the bonds.", "properties": {}}, "caveats": ["By our own rule, a cell is partly crystallised if its cations' strongest Bragg peak is over half a perfect crystal's. Glassy ones have 0.15 to 0.4 of it, and some lie between.", "The hybrid's gaps of these glasses can miss those of real films by about 2 eV either way. Silica's is 9.9 eV against a measured 8.9 (Afanas'ev and Stesmans, 2000)."], "quench_ps": 13.8, "partly_crystallised": false, "density_g_cm3": 2.458, "optical_permittivity_zz": 2.573, "gap_ev": {"r2scan": 4.867, "hse06": 6.164, "dielectric_dependent_pbe0": 8.383, "dielectric_dependent_pbe0_with_vibrations": 7.415}, "cations": {"Sc": {"anions_around": 5.625, "median_bond_angstrom": 2.14}, "Si": {"anions_around": 4.0, "median_bond_angstrom": 1.635}}, "largest_force_left_ev_angstrom": 0.058, "structure_from_learned_potential": {"lattice_angstrom": [[11.865, 0.0, 0.0], [0.0, 11.865, 0.0], [0.0, 0.0, 11.865]], "sites_fractional": [["N", 0.961, 0.5265, 0.1569], ["O", 0.8531, 0.57, 0.5916], ["O", 0.5328, 0.6791, 0.6981], ["O", 0.5515, 0.3793, 0.7617], ["Si", 0.3588, 0.3299, 0.0777], ["Si", 0.4565, 0.6899, 0.587], ["Sc", 0.6029, 0.6519, 0.8407], ["Si", 0.8325, 0.903, 0.0639], ["O", 0.1524, 0.1193, 0.2161], ["O", 0.0266, 0.958, 0.783], ["O", 0.2663, 0.9159, 0.219], ["Si", 0.4484, 0.1197, 0.1631], ["O", 0.4054, 0.9538, 0.6869], ["O", 0.9635, 0.4907, 0.7643], ["Sc", 0.8324, 0.6964, 0.4985], ["Si", 0.5062, 0.9362, 0.5943], ["Sc", 0.6361, 0.7068, 0.1235], ["O", 0.6837, 0.5877, 0.0133], ["O", 0.7464, 0.5973, 0.2261], ["Si", 0.5116, 0.3983, 0.8911], ["O", 0.4835, 0.8167, 0.5354], ["Si", 0.7141, 0.4537, 0.0275], ["O", 0.3365, 0.0766, 0.0962], ["Si", 0.2723, 0.256, 0.4437], ["O", 0.8496, 0.9945, 0.1664], ["O", 0.4743, 0.5342, 0.9246], ["Si", 0.8938, 0.4566, 0.6523], ["O", 0.9062, 0.9272, 0.9563], ["O", 0.0332, 0.3159, 0.2194], ["O", 0.4918, 0.0438, 0.5128], ["O", 0.6296, 0.9514, 0.6485], ["O", 0.5215, 0.9648, 0.8817], ["O", 0.6866, 0.8267, 0.8194], ["Si", 0.7291, 0.4643, 0.2719], ["O", 0.0764, 0.295, 0.7524], ["O", 0.5111, 0.8397, 0.2051], ["N", 0.3964, 0.3223, 0.9375], ["O", 0.4001, 0.1308, 0.8235], ["O", 0.2943, 0.304, 0.7335], ["Si", 0.2214, 0.8552, 0.3354], ["Si", 0.9995, 0.8908, 0.4377], ["Si", 0.666, 0.4377, 0.7008], ["O", 0.0467, 0.9803, 0.5257], ["Si", 0.413, 0.5725, 0.0471], ["N", 0.928, 0.66, 0.3445], ["O", 0.1613, 0.7971, 0.6468], ["O", 0.2767, 0.1133, 0.4547], ["N", 0.1867, 0.3234, 0.5378], ["Si", 0.6046, 0.5498, 0.4685], ["O", 0.0837, 0.8628, 0.3322], ["Si", 0.7391, 0.9042, 0.7132], ["Si", 0.6112, 0.8758, 0.9265], ["Si", 0.3227, 0.2385, 0.8484], ["O", 0.413, 0.252, 0.4379], ["O", 0.0273, 0.5748, 0.9512], ["O", 0.787, 0.3727, 0.6822], ["O", 0.3704, 0.4599, 0.1096], ["O", 0.6816, 0.6592, 0.4508], ["Si", 0.2177, 0.0234, 0.1417], ["Sc", 0.2065, 0.9744, 0.584], ["O", 0.2895, 0.9447, 0.8672], ["Si", 0.8091, 0.9072, 0.2645], ["O", 0.6267, 0.4662, 0.3597], ["Si", 0.9226, 0.0207, 0.8517], ["O", 0.8201, 0.8332, 0.6325], ["O", 0.198, 0.1995, 0.9037], ["O", 0.23, 0.2954, 0.1058], ["O", 0.2295, 0.2966, 0.3217], ["Si", 0.9697, 0.4698, 0.0162], ["O", 0.0677, 0.4673, 0.3717], ["N", 0.139, 0.5756, 0.5423], ["O", 0.492, 0.6264, 0.149], ["Si", 0.0309, 0.5975, 0.816], ["Si", 0.0597, 0.253, 0.8835], ["O", 0.9811, 0.3952, 0.5652], ["O", 0.6787, 0.9385, 0.2953], ["Sc", 0.0876, 0.6549, 0.3941], ["O", 0.875, 0.9117, 0.3826], ["N", 0.8277, 0.7879, 0.165], ["O", 0.0399, 0.3562, 0.9732], ["O", 0.2723, 0.8976, 0.45], ["Si", 0.1967, 0.6606, 0.6457], ["Sc", 0.3643, 0.7506, 0.1768], ["Si", 0.5569, 0.9644, 0.2372], ["Sc", 0.9947, 0.827, 0.6803], ["Si", 0.8788, 0.648, 0.2166], ["Si", 0.1566, 0.2566, 0.2142], ["O", 0.3198, 0.6698, 0.041], ["O", 0.1387, 0.9766, 0.0466], ["O", 0.8071, 0.0073, 0.7762], ["Si", 0.0977, 0.442, 0.5115], ["Si", 0.1803, 0.257, 0.6699], ["O", 0.6224, 0.3743, 0.9651], ["N", 0.9838, 0.1368, 0.8982], ["Si", 0.9761, 0.4323, 0.2697], ["O", 0.6999, 0.9083, 0.0251], ["N", 0.461, 0.062, 0.2974], ["O", 0.554, 0.7629, 0.9745], ["O", 0.624, 0.4702, 0.5768], ["O", 0.1902, 0.1204, 0.6688], ["Sc", 0.1469, 0.024, 0.8908], ["O", 0.9692, 0.7139, 0.7891], ["O", 0.6995, 0.4032, 0.1552], ["O", 0.5584, 0.0463, 0.1227], ["O", 0.4472, 0.2545, 0.152], ["Si", 0.4175, 0.1124, 0.4241], ["O", 0.9959, 0.7735, 0.5084], ["O", 0.4776, 0.6001, 0.4845], ["Si", 0.4027, 0.9952, 0.8192], ["O", 0.698, 0.5365, 0.7872], ["O", 0.2472, 0.723, 0.3058], ["O", 0.1603, 0.6056, 0.7676], ["O", 0.8486, 0.4141, 0.3204], ["O", 0.3303, 0.6686, 0.6287], ["O", 0.841, 0.4353, 0.984]]}, "structure_after_r2scan": {"lattice_angstrom": [[11.904, 0.094, 0.265], [0.094, 11.57, 0.071], [0.265, 0.071, 12.047]], "sites_fractional": [["N", 0.9614, 0.5263, 0.1558], ["O", 0.8514, 0.5651, 0.588], ["O", 0.5234, 0.6736, 0.7052], ["O", 0.556, 0.3689, 0.7689], ["Si", 0.3545, 0.3298, 0.0776], ["Si", 0.4522, 0.6875, 0.5956], ["Sc", 0.6024, 0.6518, 0.8387], ["Si", 0.8354, 0.9038, 0.0592], ["O", 0.1574, 0.1153, 0.227], ["O", 0.0357, 0.9563, 0.778], ["O", 0.2735, 0.913, 0.221], ["Si", 0.451, 0.1195, 0.1642], ["O", 0.4163, 0.9475, 0.6996], ["O", 0.9504, 0.4872, 0.7638], ["Sc", 0.8286, 0.6956, 0.4965], ["Si", 0.5101, 0.9377, 0.5989], ["Sc", 0.6389, 0.7061, 0.1191], ["O", 0.6871, 0.584, 0.0116], ["O", 0.7458, 0.5997, 0.2261], ["Si", 0.5153, 0.393, 0.8964], ["O", 0.4879, 0.8154, 0.5427], ["Si", 0.7122, 0.4464, 0.0322], ["O", 0.3427, 0.0755, 0.0984], ["Si", 0.2741, 0.2598, 0.4404], ["O", 0.8449, 0.0023, 0.1552], ["O", 0.4791, 0.5336, 0.9274], ["Si", 0.8909, 0.4505, 0.6517], ["O", 0.9116, 0.9253, 0.9506], ["O", 0.0324, 0.3131, 0.2275], ["O", 0.4877, 0.0433, 0.5138], ["O", 0.6327, 0.9623, 0.6464], ["O", 0.5261, 0.974, 0.8897], ["O", 0.6845, 0.8297, 0.8148], ["Si", 0.7256, 0.4641, 0.2732], ["O", 0.082, 0.3014, 0.7542], ["O", 0.5204, 0.8355, 0.2062], ["N", 0.3947, 0.3213, 0.939], ["O", 0.4051, 0.1361, 0.8157], ["O", 0.2965, 0.3118, 0.734], ["Si", 0.2249, 0.8536, 0.338], ["Si", 0.9963, 0.8984, 0.4322], ["Si", 0.6661, 0.4297, 0.7013], ["O", 0.0393, 0.9874, 0.5207], ["Si", 0.4158, 0.5749, 0.0479], ["N", 0.9251, 0.6597, 0.3405], ["O", 0.1518, 0.8005, 0.6375], ["O", 0.2762, 0.1137, 0.4523], ["N", 0.1916, 0.3279, 0.5381], ["Si", 0.6036, 0.5451, 0.4746], ["O", 0.0884, 0.8663, 0.3322], ["Si", 0.7388, 0.9092, 0.7093], ["Si", 0.6134, 0.8776, 0.9273], ["Si", 0.3237, 0.2429, 0.847], ["O", 0.4135, 0.2539, 0.4326], ["O", 0.0073, 0.5796, 0.9447], ["O", 0.7869, 0.3616, 0.6809], ["O", 0.3609, 0.4633, 0.1078], ["O", 0.6797, 0.6567, 0.4555], ["Si", 0.2232, 0.0224, 0.1454], ["Sc", 0.1963, 0.9786, 0.5777], ["O", 0.2971, 0.9485, 0.88], ["Si", 0.8133, 0.9131, 0.2576], ["O", 0.6238, 0.4637, 0.3644], ["Si", 0.9285, 0.0208, 0.8455], ["O", 0.8153, 0.8347, 0.6242], ["O", 0.1993, 0.1982, 0.9021], ["O", 0.2268, 0.2924, 0.1078], ["O", 0.2295, 0.3003, 0.3217], ["Si", 0.966, 0.4689, 0.0177], ["O", 0.0619, 0.468, 0.3732], ["N", 0.1351, 0.5789, 0.5374], ["O", 0.4961, 0.6204, 0.1465], ["Si", 0.0133, 0.5986, 0.8102], ["Si", 0.0633, 0.255, 0.8827], ["O", 0.9834, 0.3883, 0.5674], ["O", 0.6819, 0.9393, 0.2943], ["Sc", 0.0834, 0.6581, 0.39], ["O", 0.8795, 0.9247, 0.3703], ["N", 0.837, 0.7911, 0.1618], ["O", 0.0449, 0.3581, 0.9739], ["O", 0.2723, 0.8951, 0.4495], ["Si", 0.1888, 0.6611, 0.6405], ["Sc", 0.3717, 0.7499, 0.1827], ["Si", 0.5622, 0.9634, 0.2375], ["Sc", 0.9855, 0.8333, 0.6722], ["Si", 0.8793, 0.6494, 0.2152], ["Si", 0.1571, 0.2557, 0.2207], ["O", 0.3273, 0.6806, 0.0461], ["O", 0.1421, 0.9792, 0.0558], ["O", 0.8168, 0.0049, 0.7698], ["Si", 0.0963, 0.4427, 0.51], ["Si", 0.1872, 0.263, 0.6704], ["O", 0.6218, 0.3676, 0.9715], ["N", 0.9868, 0.137, 0.8947], ["Si", 0.9737, 0.4345, 0.2727], ["O", 0.7047, 0.8997, 0.0207], ["N", 0.4626, 0.0603, 0.2973], ["O", 0.5546, 0.7626, 0.9744], ["O", 0.6248, 0.4612, 0.5798], ["O", 0.1971, 0.1232, 0.6664], ["Sc", 0.1475, 0.0168, 0.8978], ["O", 0.9502, 0.7167, 0.7798], ["O", 0.6931, 0.4017, 0.161], ["O", 0.5642, 0.0467, 0.1232], ["O", 0.4446, 0.2576, 0.1518], ["Si", 0.4177, 0.1108, 0.4232], ["O", 0.9893, 0.7773, 0.5017], ["O", 0.4761, 0.5948, 0.4958], ["Si", 0.4094, 0.9978, 0.8251], ["O", 0.6966, 0.5315, 0.7834], ["O", 0.2493, 0.7177, 0.3094], ["O", 0.1434, 0.6057, 0.7602], ["O", 0.8441, 0.4129, 0.3195], ["O", 0.3232, 0.6689, 0.6333], ["O", 0.8413, 0.4219, 0.9937]]}, "run_times": ["r²SCAN and HSE06 on the channel in our DFT code, 2 runs (3 to 12 atoms): 24 to 45 s each on 16 vCPUs (AMD EPYC, Intel Xeon).", "melt, quench and vibrations of the glass with PET-MAD, 6 runs (115 atoms): 2,435 to 3,350 s each on 4 vCPUs (AMD EPYC).", "r²SCAN relaxation of the glass in our DFT code, 6 runs (115 atoms): 192 to 335 s each on 16 vCPUs (AMD EPYC, Intel Xeon).", "levels of the glass in our DFT code, once with HSE06 and twice with dielectric-dependent PBE0, 6 runs (115 atoms): 290 to 438 s each on 16 vCPUs (AMD EPYC, Intel Xeon).", "melt and quench of the film with PET-MAD, 16 runs (152 atoms): 2,594 to 3,321 s each on 4 vCPUs (AMD EPYC).", "relaxation of the sheet on the film with PET-MAD and D3, 16 runs (188 atoms): 354 to 867 s each on 4 vCPUs (AMD EPYC, Intel Xeon).", "r²SCAN+rVV10 relaxation of the stack in our DFT code, 16 runs (188 atoms): 85 to 270 s each on 16 vCPUs (AMD EPYC, Intel Xeon)."]}